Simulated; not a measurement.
{"formula": "Ir4ZnAl3", "space_group": "R-3m", "property": "optical response and colour of a metal", "method": {"name": "r²SCAN", "program": "dft", "known_error": "In our tests on 21 metals, its reflectance near 633 nm missed the measured one by 4 percentage points in the median, but by 19 to 28 in copper, TiN and AuAl₂, and in an earlier test by 38 in VN."}, "notes": ["The spectrum is that of independent particles, without local fields or spin–orbit coupling. The free electrons' damping isn't calculated, but taken as 0.1 eV. The transitions between bands are smeared by 0.1 eV, and their lifetimes, which would smooth peaks and dips, are left out.", "A reflectance is a flat surface's at normal incidence, and the colour is that of its mirror reflection in daylight. They and ε are means over polarisations. The film is free-standing and has that mean ε, and the sunlight is AM1.5G. The sphere is far smaller than the wavelength, and a value for a range is a mean over photon energy.", "The lowest plasmon is taken as the first energy at which ε₁ rises through zero with an ε₂ under 2, or under 5 if that zero is sharp. The strongest peak of energy loss can lie far higher. Over 8 eV ε₁ often grazes zero, so the plasmon can be many eV wide, and another zero could have counted. Its energy hasn't been tested against measurement."], "values": {"unscreened_plasma_energy_of_free_electrons_eV": 5.74, "least_unscreened_plasma_energy_over_polarisations_eV": 5.59, "polarisation_of_plasmon_and_onset": "none, as they are those of the mean ε", "lowest_plasmon_eV": 20.39, "interband_onset_eV": null, "reflectance_percent": {"450 nm": 41, "550 nm": 45, "633 nm": 47, "650 nm": 48}, "permittivity_at_633_nm": {"ε1": 1.4, "ε2": 15}, "interband_ε2": {"0.5 eV": 21, "0.75 eV": 17, "1 eV": 13, "1.25 eV": 13, "1.5 eV": 15, "2 eV": 14, "3 eV": 11, "5 eV": 7.4}, "colour_CIELAB": {"L*": 73, "a*": 1, "b*": 4, "C*": 4}, "sunlight_absorbed_by_an_opaque_piece_percent": 46, "daylight_through_a_10_nm_film_percent": 32, "width_of_hyperbolic_range_eV": 0.0, "absorption_of_a_small_sphere_in_water_um2_per_um3": {"400 to 700 nm": 17, "700 to 1350 nm": 8.2}, "mean_interband_ε2_from_800_to_2500_nm": 15}, "structure": {"cell": {"a": 4.231, "c": 20.747}, "sites": [["Ir", "6c", 0, 0, 0.1265], ["Ir", "6c", 0, 0, 0.3766], ["Zn", "3a", 0, 0, 0], ["Al", "3b", 0, 0, 0.5], ["Al", "6c", 0, 0, 0.2512]], "relaxed_in": "r²SCAN", "starting_structure": "a guess, made by putting other elements into another crystal's structure, and relaxing or resizing it with learned potentials"}, "ground_state": {"method": "r²SCAN", "program": "dft", "energy_above_hull_meV_per_atom": 0, "magnetic_order": "none"}, "notes_on_the_results": {"notes": ["The free electrons' plasma energy is 5.74 eV (5.8 across c and 5.6 along c). The mean ε₁ first rises through zero at 1.46 eV, but with an ε₂ of 16 that is too damped to count as a plasmon. The lowest zero that is sharp, or has little loss, is the plasmon at 20.39 eV.", "Up to 8 eV, the mean ε₂ of the transitions between bands has local peaks of 16 at 1.6 eV and 10 at 7.3 eV. It is already over 1 at 0.3 eV, the lowest energy that is looked at, so no onset is given. A clear window, in which it stays under 1 just above the plasmon, is looked for only where the plasmon lies under 5 eV.", "The absorption of a small sphere of it in water has no strong, clear peak between 0.5 and 5 eV, but rises to 57 μm² per μm³ by 5 eV. The sphere's plasmon needs ε₁ near −3.5 and a small ε₂.", "From 4.60 eV to 4.76 eV, ε₁ is negative for one polarisation and positive for another. But to count as hyperbolic it has to be larger in size than ε₂ in both, and no such range is 0.05 eV wide. Within that stretch it comes nearest at 4.65 eV, where ε is 0.11 + 9.2i across c and −0.11 + 9.1i along c."]}, "run_times": {"this_property": ["r²SCAN single point with independent-particle optics (8 atoms, 500 k-points, 100 bands, k·p interpolation between the k-points): 63 s on 4 vCPUs (AMD EPYC)."]}}